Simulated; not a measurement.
{"formula": "ZnSnAs2", "space_group": "I-42d", "property": "relaxed structure and ground state", "method": {"name": "PBE0", "program": "dft", "in_general": "The crystal is relaxed with density functional theory in a plane-wave PAW code, using PBE0, a hybrid functional with a quarter of exact exchange, with spin. DFT starts from a learned potential's guess (PET-MAD or PET-OMat) where that lies near the starting structure, and from the starting structure too where the guess goes far. A few collinear magnetic orders are tried wherever a moment survives, and the relaxation keeps the starting symmetry unless such an order lowers it. All this is at 0 K, for perfectly ordered crystals, without zero-point energy, spin–orbit coupling, a Hubbard U or long-range dispersion forces. Here r²SCAN relaxes each crystal first and searches its magnetic orders. PBE0 then relaxes it again on a coarser k-mesh, and its energy is corrected to the usual mesh by the change that r²SCAN shows between the two. In HSE06, where we tested it, that leaves an error of about 2 meV per atom in an insulator, and up to 20 in a metal. Where both functionals give a crystal no moments and a gap of over 0.15 eV, and r²SCAN shows that the coarser mesh displaces its structure, that is corrected in the same way.", "caveats": ["PBE0 is meant for wide gaps. In our tests, those that it put under 5 eV were 0.5 eV too wide on average, though ZnO's and AgCl's were a little too narrow."]}, "structure": {"cell": {"a": 5.878, "c": 11.771}, "sites": [["Zn", "4a", 0, 0, 0], ["Sn", "4b", 0, 0, 0.5], ["As", "8d", 0.2304, 0.25, 0.125]], "relaxed_in": "PBE0", "starting_structure": "a measured one from the Crystallography Open Database", "before_relaxation": {"space_group": "I-42d", "cell": {"a": 5.851, "c": 11.702}, "sites": [["Zn", "4a", 0, 0, 0], ["Sn", "4b", 0, 0, 0.5], ["As", "8d", 0.237, 0.25, 0.125]]}}, "values": {"volume_Å3_per_atom": 25.42, "density_g_per_cm3": 5.45, "formation_energy_eV_per_atom": -0.259, "band_gap_eV": 1.24, "least_direct_gap_eV": 1.24, "magnetic_order": "none"}, "measured": ["Measured at an unlisted temperature: a = 5.851 Å and c = 11.702 Å (Pfister, Acta Crystallographica 16, 153, 1963; COD 2310651). The relaxed volume is 1.5% larger. In the measured cell, the relaxed fractional coordinates put every atom within 0.04 Å of its measured place."], "notes_on_the_results": {"notes": ["Relaxed ZnSnAs₂: space group I-42d, 8 atoms in the primitive cell, 25.42 Å³ per atom, 5.45 g/cm³", "Neighbours: Zn has 4 As at 2.48 Å [ZnAs₄ tetrahedron]. Sn has 4 As at 2.61 Å [SnAs₄ tetrahedron]. As has 2 Zn at 2.48 Å and 2 Sn at 2.61 Å.", "Formation energy: −0.259 eV per atom, from hcp Zn (space group P6_3/mmc), grey Sn (space group Fd-3m) and grey As (space group R-3m).", "Magnetism: no moments.", "r²SCAN had relaxed the crystal to 25.28 Å³ per atom.", "Band gap (PBE0): 1.24 eV, direct, at Γ. On this structure r²SCAN's gap is 0.33 eV, and direct. PBE0 is meant for wide gaps. In our tests, those that it put under 5 eV were 0.5 eV too wide on average, though ZnO's and AgCl's were a little too narrow."]}, "run_times": {"this_calculation": ["r²SCAN single point, 7 runs (8 atoms): from 6 s (75 k-points, light settings) to 36 s (75 k-points, spin-polarised) on 4 vCPUs (Intel Xeon), summing to 1.7 min.", "r²SCAN relaxation (8 atoms, 5×5×5 k-mesh, 4 steps): 44 s on 4 vCPUs (Intel Xeon).", "PBE0 relaxation (8 atoms, 75 k-points, 4 steps): 2.9 min on 16 vCPUs (Intel Xeon).", "r²SCAN single point with band energies, 3 runs (8 atoms, 147 k-points): from 8 s (bands at 3 k-points) to 25 s (bands at 70 k-points) on 4 vCPUs (Intel Xeon), summing to 42 s.", "PBE0 single point (8 atoms, 75 k-points): 30 s on 16 vCPUs (Intel Xeon).", "Together these used 66 vCPU-minutes."]}}